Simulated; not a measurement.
{"material": "amorphous Sb₂₅As₂₃Ge₁₂Se₄₀", "nominal_atomic_percent": {"As": 23.0, "Ge": 12.0, "Sb": 25.0, "Se": 40.0}, "how_its_cells_were_made": "A learned potential (a NEP) cooled 6 melts of about 100 atoms (starting temperature 1200 K) at 0.7 K/ps, under 0.3 GPa, and another, PET-MAD, annealed them. VASP, in r²SCAN+rVV10 without spin, then relaxed each glass's atoms and volume at 0 K. The melts were cooled under a load, which was chosen to bring six trial glasses near their measured densities. So fast a quench leaves more disorder than a real glass has, and the composition may really crystallise or unmix.", "cell": "Number 5 of 6. One cell's values scatter about the glass's.", "atoms_in_the_cell": {"As": 23, "Ge": 12, "Sb": 25, "Se": 40}, "structure": {"method": "A learned potential's quench, last relaxed in r²SCAN+rVV10 by our DFT code.", "cubic_cell_side_angstrom": 14.2, "positions_angstrom": {"As": [[14.12, 12.54, 2.25], [8.91, 2.0, 5.13], [11.69, 5.37, 9.69], [10.55, 12.22, 13.81], [11.9, 4.15, 7.47], [3.48, 13.14, 6.67], [9.47, 14.09, 6.35], [1.34, 12.26, 5.63], [1.31, 11.66, 12.54], [11.63, 10.56, 12.21], [13.92, 4.0, 4.53], [13.65, 6.81, 1.66], [0.02, 6.01, 12.76], [0.92, 8.28, 12.35], [13.03, 2.74, 11.11], [13.99, 8.04, 10.22], [9.16, 4.41, 0.89], [10.99, 5.09, 13.57], [6.7, 13.02, 13.37], [4.75, 11.42, 11.17], [2.22, 12.45, 3.26], [13.71, 10.11, 1.68], [5.19, 12.08, 2.85]], "Ge": [[13.77, 10.13, 13.35], [2.21, 5.16, 13.46], [2.29, 9.99, 5.56], [0.98, 13.22, 0.13], [4.11, 4.5, 10.21], [13.98, 9.56, 8.32], [2.84, 13.02, 9.09], [7.62, 6.89, 5.79], [9.06, 6.52, 2.14], [4.61, 12.55, 0.46], [3.59, 4.91, 1.96], [11.41, 7.57, 2.53]], "Sb": [[13.36, 12.07, 7.71], [0.1, 4.97, 10.25], [12.02, 12.6, 10.44], [7.72, 11.8, 10.23], [9.61, 4.19, 10.83], [13.98, 1.61, 3.19], [10.0, 1.96, 13.21], [11.1, 13.18, 4.38], [0.65, 6.59, 4.15], [3.49, 10.45, 13.41], [11.28, 4.37, 4.21], [12.57, 4.39, 1.53], [12.1, 1.8, 8.74], [1.07, 1.35, 11.51], [8.18, 10.86, 14.11], [2.71, 0.92, 3.38], [9.25, 1.84, 9.26], [6.95, 13.34, 5.73], [6.05, 7.07, 9.11], [6.84, 5.03, 13.94], [5.07, 2.47, 7.03], [9.21, 9.61, 7.07], [7.27, 0.57, 1.16], [11.31, 8.05, 10.32], [4.87, 8.35, 3.9]], "Se": [[12.05, 8.33, 7.68], [8.06, 9.73, 11.74], [7.24, 7.45, 0.99], [6.46, 4.58, 9.87], [11.1, 7.43, 13.29], [3.69, 3.65, 12.39], [13.61, 0.49, 13.36], [1.54, 8.43, 7.14], [6.09, 0.36, 8.04], [7.46, 2.24, 12.93], [8.17, 5.33, 4.12], [10.06, 11.81, 8.97], [5.67, 3.81, 1.79], [0.08, 4.03, 6.93], [11.95, 11.08, 5.66], [7.6, 12.55, 2.82], [2.22, 8.94, 3.39], [6.93, 10.5, 8.1], [3.47, 6.73, 9.86], [1.79, 3.62, 1.06], [3.05, 5.3, 4.2], [3.05, 0.26, 0.37], [11.59, 6.88, 4.84], [3.13, 2.82, 8.9], [12.82, 0.73, 5.34], [9.81, 0.64, 1.4], [5.55, 9.89, 1.96], [6.56, 1.46, 4.51], [9.73, 13.7, 12.07], [8.64, 3.32, 7.12], [3.11, 10.67, 9.5], [0.73, 14.09, 9.34], [7.85, 9.01, 4.74], [3.44, 6.81, 0.52], [5.44, 6.43, 6.64], [4.65, 10.12, 5.76], [11.34, 9.98, 2.15], [4.18, 13.76, 10.91], [2.72, 1.17, 6.15], [8.91, 6.99, 7.78]]}}, "density": {"method": "The volume that VASP's r²SCAN+rVV10 gave after the learned potential's quench.", "known_error": "It was about 4% under the measured density in 32 chalcogenide glasses and films.", "g_per_cm3": 5.1}, "thermal_conductivity": {"method": "Calculated by the harmonic theory of Allen and Feldman, in r²SCAN+rVV10 without spin, by our plane-wave PAW DFT code. That relaxed the cell's atoms again at its volume, to 0.003 eV/Å, and found its force constants by perturbation theory, at 300 eV and Γ. They were interpolated to 4×4×4 wavevectors, with the long-ranged forces of the Born charges. A mode's diffusivity sums its couplings to the others by the heat flux, and we gave that sum's delta function a Gaussian's standard deviation of 0.38 meV, which is four spacings of the lower half of the modes. The modes have Bose–Einstein statistics, and the structure is frozen at every temperature. Anharmonicity, the long free paths of sound waves, any electrons' heat and a film's interfaces are left out.", "known_error": "It usually reads low, and it failed its check on changes. For about 35 chalcogenide glasses and films at room temperature, it gave a median of about 0.75 of the measured value, and 0.6 to 1.15 for eight in ten. Most bulk selenides read about 0.7, as did Ge₂Sb₂Te₅, the best-measured film, while one laboratory's films and two Te-rich glasses mostly read high. It followed the changes among bulk Ge–Ga–Se glasses, but among like tellurides it did worse than assuming none. Other temperatures are unchecked, and many such glasses soften or crystallise below 600 K.", "at_300_k_w_per_m_k": 0.166, "along_x_y_and_z_at_300_k_w_per_m_k": [0.168, 0.147, 0.182], "by_temperature_w_per_m_k": {"100 K": 0.15, "150 K": 0.159, "200 K": 0.163, "250 K": 0.165, "300 K": 0.166, "400 K": 0.167, "500 K": 0.167, "600 K": 0.168}}, "dielectric_response": {"method": "Perturbation theory in r²SCAN+rVV10 by our DFT code, on one shifted k-point, with the ions' part from the harmonic modes at Γ. One soft mode can dominate that part in a cell.", "known_error": "These weren't checked against measurements, and defect levels in a quenched cell's gap can inflate them. In 99 chalcogenide cells the electronic constant was a median 6% above that of a method in VASP, and the static one 9%. In this cell, the program warned that the k-points may be too few for this response.", "electronic_dielectric_constant": 13.2, "static_dielectric_constant": 28.4, "mean_born_charges_e": {"As": -0.02, "Ge": 2.3, "Sb": 2.15, "Se": -2.02}}, "run_times": ["r²SCAN+rVV10 relaxation, perturbation theory with a field and Allen–Feldman sums in our DFT code (100 atoms): 1,119 s on 16 vCPUs (AMD EPYC)."]}